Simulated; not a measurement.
{"formula": "TiVPt2", "space_group": "P4/mmm", "property": "electric field gradients and quadrupole couplings", "method": {"name": "r²SCAN", "program": "dft", "known_error": "These runs use the DFT code's usual PAW data, as the ground state did."}, "notes": ["The gradients are for atoms at rest. Vzz is the tensor's principal value of largest size. A coupling is the size of eQVzz/h, for the isotope's tabulated quadrupole moment Q (Stone, IAEA, INDC(NDS)-0833, 2021).", "Spin–orbit coupling is left out, which can move the gradients at and beside Pt. In our tests it moved some heavy elements' by next to nothing, and Bi's in Bi₂Se₃ by over half.", "We haven't compared a gradient at Pt with measurement, so the known error doesn't cover it.", "The remaining notes are on the crystal's structure and ground state.", "r²SCAN can give a metal moments that are too large, or that the real one lacks, and can choose the wrong order."], "caution": "Some of these results are doubtful; see the notes after them.", "structure": {"cell": {"a": 3.913, "c": 3.883}, "sites": [["Ti", "1a", 0, 0, 0], ["V", "1c", 0.5, 0.5, 0], ["Pt", "2e", 0, 0.5, 0.5]], "relaxed_in": "r²SCAN", "starting_structure": "a calculated one from the Alexandria database"}, "values": {"sites": {"Ti": {"Vzz_1e21_V_per_m2": -0.7, "asymmetry": 0.31, "isotope": "49Ti", "quadrupole_coupling_size_MHz": 4.17, "highest_NQR_line_MHz": 0.884}, "V": {"Vzz_1e21_V_per_m2": -1.99, "asymmetry": 0.02, "isotope": "51V", "quadrupole_coupling_size_MHz": 2.5, "highest_NQR_line_MHz": 0.535}, "Pt": {"Vzz_1e21_V_per_m2": -7.17, "asymmetry": 0.36, "Vzz_axis": "along c"}}}, "ground_state": {"method": "r²SCAN", "program": "dft", "energy_above_hull_meV_per_atom": 0, "magnetic_order": "antiferromagnetic"}, "notes_on_the_results": {"notes": ["By Löwdin's projections in the DFT code, Pt's d orbitals hold 8.89 electrons, and dxy + dx²−y² − (dxz + dyz)/2 − dz² is −0.02, with z along the axis of Vzz. These counts move charge from anions to cations, so they compare only between sites with like neighbours, and to about 0.03 electron. A positive imbalance makes Vzz more positive, but uneven p orbitals, which aren't counted, often outweigh it.", "The gradient at Pt is what is left of large parts that cancel.", "At Ti and V, a coarser mesh of k-points may change the gradient by up to a quarter, or by 0.04 × 10²¹ V/m² where it is small.", "The gradients are those of the magnetic state, whose order, uneven filling of the orbitals or slight distortion can give a site a gradient or an asymmetry that the structure's symmetry forbids. Where it makes a site's atoms differ, the largest is given. Vzz runs from −7.17 to −6.30 at Pt. An NQR line leaves out the hyperfine field of that order, which would split it.", "The remaining notes are on the crystal's structure and ground state.", "In its magnetic order, a distortion strains the crystal by up to 0.3%, which is averaged out in the structure that is given."]}, "run_times": {"this_property": ["r²SCAN single point with electric field gradients (8 atoms, 3,328 k-points, spin-polarised): 48 s on 16 vCPUs (AMD EPYC).", "r²SCAN single point with electric field gradients on a coarser k-mesh as a check (8 atoms, 1,584 k-points, spin-polarised): 77 s on 16 vCPUs (Intel Xeon).", "r²SCAN single point (8 atoms, 800 k-points, spin-polarised): 38 s on 16 vCPUs (AMD EPYC).", "Together these used 43 vCPU-minutes."]}}